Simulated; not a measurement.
{"formula": "Li(NH3)B3H8", "space_group": "Cc", "property": "orbital make-up of the electronic states", "method": {"name": "r²SCAN+rVV10, with Löwdin's projections of the states", "program": "our DFT code", "known_error": "In our tests on 61 crystals, our DFT code and VASP agreed within 0.05 eV on a centre and 1 point on a share nine times in ten, but another choice of orbitals often changes a share by 10 to 60% of itself, and typically moves a centre by 0.1 eV, or by 0.3 for an early metal's d and 0.7 for a metal's p."}, "notes": ["Our DFT code projects the states on free atoms' orbitals, made orthogonal by Löwdin's method, and our own script averages over energy, so counts and shares are approximate.", "A shell's centre is the mean energy of the middle 80% of its filled states, over all its element's atoms, and its marks are the means around their 10% and 90% points. Its count includes its share of the bonds, so a formally empty shell has one too.", "What a shell has below the lowest energy that is counted, as in the 2s bands of N, O and F, is left out, so its count can be short.", "Energies are from the valence-band top, and states are counted down to −12 eV. A shell may have gaps between its marks, so its centre is a mean and needn't be a level. Weight in a distant band can pull a mark far out, and the centre too.", "The shares of the highest filled and the lowest empty state are means over any states that are degenerate with them. Those within 0.3 eV can differ, since a flatter band nearby can outweigh that state.", "The remaining notes are on the crystal's structure and ground state.", "The gap in r²SCAN+rVV10 is typically 20 to 30% too narrow, by our tests."], "caution": "Some of these results are doubtful; see the notes after them.", "structure": {"cell": {"a": 8.288, "b": 8.709, "c": 7.927, "beta": 109.76}, "sites": [["Li", "4a", 0, 0.1104, 0], ["B", "4a", 0.0521, 0.2383, 0.6235], ["B", "4a", 0.1317, 0.0704, 0.7589], ["B", "4a", 0.4072, 0.4011, 0.1602], ["N", "4a", 0.477, 0.1698, 0.5581], ["H", "4a", 0.065, 0.2408, 0.4767], ["H", "4a", 0.067, 0.3591, 0.6999], ["H", "4a", -0.0022, 0.3496, 0.1901], ["H", "4a", 0.1864, 0.0414, 0.2055], ["H", "4a", 0.1858, 0.0771, 0.9204], ["H", "4a", 0.2177, 0.1772, 0.7226], ["H", "4a", 0.332, 0.5063, 0.5473], ["H", "4a", 0.3339, 0.382, 0.2667], ["H", "4a", 0.3604, 0.1234, 0.4909], ["H", "4a", 0.3703, 0.2771, 0.0727], ["H", "4a", 0.5637, 0.1026, 0.528]], "relaxed_in": "r²SCAN+rVV10", "starting_structure": "a measured one from the Crystallography Open Database"}, "values": {"filled_shells": {"B 2p": {"electrons_per_atom": 2.6, "centre_eV": -1.92, "lower_mark_eV": -6.0, "upper_mark_eV": -0.2}, "N 2p": {"electrons_per_atom": 4.4, "centre_eV": -3.39, "lower_mark_eV": -5.3, "upper_mark_eV": -0.5}, "H 1s": {"electrons_per_atom": 0.8, "centre_eV": -3.06, "lower_mark_eV": -7.5, "upper_mark_eV": -0.4}}, "shares_within_0.3_eV_of_the_valence_band_top_percent": {"B 2p": 56, "H 1s": 33, "N 2p": 8, "the rest": 3}, "shares_within_0.3_eV_of_the_conduction_band_bottom_percent": {"H 1s": 37, "B 2p": 19, "N 2p": 2, "the rest": 43}, "shares_of_the_highest_filled_state_percent": {"B 2p": 56, "H 1s": 25, "N 2p": 16, "the rest": 4}, "shares_of_the_lowest_empty_state_percent": {"H 1s": 37, "B 2p": 18, "N 2p": 2, "the rest": 43}}, "ground_state": {"method": "r²SCAN+rVV10", "program": "our DFT code", "energy_above_hull_meV_per_atom": 78, "magnetic_order": "none"}, "notes_on_the_results": {"notes": ["The rest of the states lies in shells that aren't named, such as most elements' outer s, or in no orbital, as between the atoms. At the conduction-band bottom it is so large that the named shells are a poor description. Most metals' empty p shells aren't projected on, so their neighbours' counts and shares take in part of that weight.", "The remaining notes are on the crystal's structure and ground state.", "Its volume ends 11% smaller than in the measured structure from which it began. The calculation leaves out thermal and zero-point expansion."]}, "run_times": {"this_property": ["Our DFT code, r²SCAN+rVV10 single point with density of states (32 atoms, 100 k-points, 800-point k-mesh for the density of states): 49 s on 16 vCPUs (AMD EPYC)."]}}